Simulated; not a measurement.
{"step": "CH2C(O)CHC(CH2)O* → CH2CCHC(CH2)O* + O*", "face": "Mo(111)", "about": "Part of a network of reactions for the thermal atomic layer deposition of Mo on itself. The slab was cut from the crystal at rev-vdW-DF2's lattice (a = 3.149 Å), and is 9.7 Å thick, with its lowest 50% of atoms held. In rev-vdW-DF2 its surface energy is 8% above that of the lowest face that was tried, (110). In rev-vdW-DF2's tests of this slab with Cl, CO and an adatom, a finer k-mesh than the energies' moved an energy of adsorption by up to 0.03 eV (1.5%), a wider cell (where the site was the same) by 0.010 eV (0.6%), and more held layers by 0.06 eV (3.7%), where the percentages are of those energies' mean size.", "method": "Plane-wave PAW DFT in our DFT code. rev-vdW-DF2 made the structures and vibrations, from starts that learned potentials proposed, and r²SCAN+rVV10, optB88-vdW and RPBE are single points on those structures. optB88-vdW is close kin to rev-vdW-DF2, so their agreement shows little, and RPBE has no dispersion, so it binds large fragments too weakly. A star marks what is adsorbed. Each fragment is alone in its cell on a clean face, where a film that grows is crowded and rough. Energies are electronic, with no zero-point energy unless they say so. The slab is Mo84, with its lowest 42 atoms held, in a cell of 1.20 nm² by 25 Å, with a dipole correction. Its k-mesh is 2×2 shifted for structures and 3×3 shifted for energies, which are extrapolated from a Gaussian smearing of 0.2 eV. Each energy had a search for lower electronic states. rev-vdW-DF2's also tested for a magnet, and the other methods have spin only where it found one. Wavenumbers are with the slab held still, so by the reduced mass the stretch of a bond to one of its atoms is too low, by up to about half where that atom is much the lighter. Reactants and products are each at their lowest found, and apart, from runs that aren't among those timed here. Atoms count as bonded within 1.22 times the sum of their covalent radii plus 0.1 Å, and hollows of different stacking aren't told apart.", "search": "The learned potential PET-MAD began 18 scans and 40 guesses with the bonds half made, and refined the lowest, which it also tried at 24 other places. Another learned potential climbed from 32 copies of the lowest tops. DFT tried 2 of the lowest paths, and a lower one may exist. Moves between sites and conformers are taken to be faster than the step. One calculator jumped between all these structures, which is the likely cause of any warning on its trajectory's energy.", "known_errors": ["Against 15 barriers of small molecules on Ru, Rh, Ir and NiAl, derived from measurements (three are those of functionals that match molecular beams, one of them RPBE), the mean absolute error was 0.41 eV (46% of the mean size) in rev-vdW-DF2, 0.50 (55%) in r²SCAN+rVV10, 0.35 (39%) in optB88-vdW and 0.16 (18%) in RPBE. On average rev-vdW-DF2 put the 7 from the gas 0.56 eV (77%) too low, the 5 splittings on the surface 0.29 eV (31%) too low and the 3 recombinations 0.28 eV (22%) too high. In rev-vdW-DF2, 29 differences between them of over 0.2 eV (0.87 on average) were 58% off, and 86% had the right sign. So rev-vdW-DF2 missed our pass mark (0.2 eV and 25%, with differences under 50% off and 85% right in sign). RPBE met it. Trends between faces are barely tested. No measured case had a halogen, a precursor or a large ligand, or was on Mo or a silicide.", "A random 162 steps were searched again on PET-MAD alone, about three times as hard and from another seed. In rev-vdW-DF2 its top was over 0.1 eV lower (about 14% of a typical barrier) in 24, and that much higher in 11. Only 10 of the lower ones were converged saddles that lead to the products, and those were at most 0.5 eV lower.", "As a test of the program alone, VASP made r²SCAN+rVV10 single points on the same structures for 1099 steps of smaller fragments without spin. Its barriers differed from our DFT code's by a mean 0.004 eV (0.6% of their mean size), and by at most 0.03."], "outcome": "The top is a saddle that was converged on DFT's forces, with a negative curvature along its mode. DFT relaxations from its two sides gave the structures before and after it. Those could stop at 0.05 eV/Å, so either may be a shelf and no true minimum.", "top_above_the_reactants_eV": {"rev-vdW-DF2": 0.75, "r²SCAN+rVV10": 0.88, "optB88-vdW": 0.75, "RPBE": 0.7, "range": "0.18 eV, 23% of their mean size (0.13 eV without RPBE)"}, "reaction_energy_eV": {"rev-vdW-DF2": -0.87, "r²SCAN+rVV10": -0.9, "optB88-vdW": -0.89, "RPBE": -0.63, "range": "0.27 eV, 33% of their mean size (0.03 eV without RPBE)", "signs": "agree"}, "rates": {"about": "By transition-state theory, at kT/h over the highest in free energy of the top and the two sides, with no tunnelling, diffusion or count of equivalent paths. Where two fragments meet, a constant is per site, and is to be multiplied by both coverages. The adsorbate's atoms vibrate harmonically on a rigid slab, with imaginary modes and those under 50 cm⁻¹ raised to that, which understates the entropy of what is loosely bound.", "°C": [200, 300, 400], "forward": {"rev-vdW-DF2_zero_point_change_to_the_top_eV": -0.06, "rev-vdW-DF2_prefactor_over_the_top_at_300_°C_per_s": "8.2e+12", "log10_rate_constant_per_s": {"rev-vdW-DF2": [5.5, 6.8, 7.8], "r²SCAN+rVV10": [4.1, 5.7, 6.8], "optB88-vdW": [5.5, 6.9, 7.8], "RPBE": [6.0, 7.3, 8.2], "range": [1.9, 1.6, 1.4], "range_without_RPBE": [1.4, 1.2, 1.0]}}, "backward": {"rev-vdW-DF2_zero_point_change_to_the_top_eV": -0.01, "rev-vdW-DF2_prefactor_over_the_top_at_300_°C_per_s": "9.8e+12", "log10_rate_constant_per_s": {"rev-vdW-DF2": [-4.3, -1.3, 0.9], "r²SCAN+rVV10": [-5.9, -2.6, -0.3], "optB88-vdW": [-4.3, -1.3, 0.8], "RPBE": [-1.1, 1.4, 3.1], "range": [4.8, 4.0, 3.4], "range_without_RPBE": [1.6, 1.3, 1.2]}}}, "in_rev-vdW-DF2": {"apart": {"CH2C(O)CHC(CH2)O*": "C to 2 Mo (×3); C to 1 Mo (×2); O to 1 Mo (×2)", "CH2CCHC(CH2)O*": "C to 2 Mo (×2); C to 1 Mo (×2); O to 2 Mo", "O*": "O to 4 Mo"}, "along_the_path": {"before": {"eV_against_the_top_on_the_structures_mesh": -0.75, "parting_C4–O5_Å": 1.34, "bonded": "C to 2 Mo (×3); O to 1 Mo (×2); C to 1 Mo (×2)"}, "top": {"eV_against_the_top_on_the_structures_mesh": 0.0, "parting_C4–O5_Å": 1.91, "bonded": "C to 2 Mo (×3); O to 1 Mo (×2); C to 1 Mo (×2)"}, "after": {"eV_against_the_top_on_the_structures_mesh": -0.59, "parting_C4–O5_Å": 2.99, "bonded": "C to 2 Mo (×3); O to 1 Mo (×2); C to 1 Mo (×2)"}}, "at_the_top": {"bonds_to_the_slab_Å": {"C1–Mo(s)": [2.34, 2.38], "C4–Mo(s)": [2.17, 2.42], "O5–Mo(s)": [1.79], "C6–Mo(s)": [2.29], "C8–Mo(s)": [2.59], "C9–Mo(s)": [2.43, 2.56], "O12–Mo(s)": [2.02]}, "own_bonds_Å": {"C1–C4": 1.48, "C4–C6": 1.44, "C6–C8": 1.46, "C8–C9": 1.45, "C8–O12": 1.32}, "bader_charge_e": -2.2, "bader_charges_e": {"C1": -0.35, "C4": -0.19, "O5": -0.8, "C6": -0.18, "C8": 0.62, "C9": -0.33, "O12": -1.13}, "work_function_eV": {"clean": 4.27, "with_it": 4.39}, "d_band_centre_of_the_bonded_atoms_when_clean_eV": -0.13, "largest_move_of_a_slab_atom_Å": 0.27, "wavenumbers_cm-1": "420i 101 137 163 183 263 281 335 349 370 404 420 504 558 568 617 626 687 746 841 855 897 959 998 1039 1177 1210 1295 1351 1360 1390 2890 2921 2947 2971 2982", "structure_Å": "C1 0.00 0.00 1.60; H2 0.97 -0.31 2.03; H3 -0.46 0.84 2.16; C4 -0.92 -1.15 1.42; O5 0.03 -2.69 2.03; C6 -2.26 -1.09 1.93; H7 -2.42 -0.34 2.73; C8 -3.39 -2.01 1.79; C9 -4.69 -1.37 1.70; H10 -5.54 -1.97 2.05; H11 -4.75 -0.33 2.04; O12 -3.32 -3.33 1.78; Mo(s) -0.51 -0.52 -0.62; Mo(s) 1.13 1.42 0.06; Mo(s) 0.23 -2.94 0.27; Mo(s) -3.17 -0.06 0.10; Mo(s) -4.75 -1.93 -0.67; Mo(s) -3.83 -4.34 0.11"}}, "run_times": ["a search for a fragment's poses with the learned potential PET-MAD (96 atoms): 568 s on 16 vCPUs (AMD EPYC).", "a search for a step's saddles with the learned potential PET-MAD (96 atoms): 661 s on 16 vCPUs (AMD EPYC).", "rev-vdW-DF2 search for a saddle and its ends in our DFT code, with the learned potential PET-MAD choosing the steps (96 atoms): 2,876 s on 16 vCPUs (Intel Xeon).", "rev-vdW-DF2 relaxation of a slab in our DFT code (84 atoms): 71 s on 16 vCPUs (Intel Xeon).", "rev-vdW-DF2 single point on a slab in our DFT code, with a search for lower electronic states, 3 runs (84 to 96 atoms): 55 to 929 s each on 16 vCPUs (AMD EPYC, Intel Xeon).", "r²SCAN+rVV10 single point on a slab in our DFT code, with a search for lower electronic states, 2 runs (84 to 96 atoms): 183 to 240 s each on 16 vCPUs (AMD EPYC).", "optB88-vdW single point on a slab in our DFT code, with a search for lower electronic states, 2 runs (84 to 96 atoms): 76 to 81 s each on 16 vCPUs (AMD EPYC, Intel Xeon).", "RPBE single point on a slab in our DFT code, with a search for lower electronic states, 2 runs (84 to 96 atoms): 109 to 168 s each on 16 vCPUs (AMD EPYC, Intel Xeon).", "searches for saddles and their ends with a learned potential, and not DFT (96 atoms): 18 s on one shared H100.", "rev-vdW-DF2 force constants of an adsorbate by finite differences in our DFT code, 2 runs (96 atoms): 964 to 1,020 s each on 16 vCPUs (Intel Xeon)."]}